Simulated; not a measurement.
{"formula": "BaTiO3", "space_group": "P4mm", "property": "a dopant's or impurity's charge states, levels and formation energy", "of": {"defect": "interstitial Ta"}, "series": ["Guests between the atoms in BaTiO3 (P4mm)", "Ta between the atoms in different crystals"], "results": {"r²SCAN": {"method": {"name": "r²SCAN supercell at one k-point, searched from several starting structures in PBEsol, corrected for its size, and set against HSE06's band edges, with the energies of the states that are stable or nearly so from a larger supercell of 130 atoms", "program": "VASP 6.6.1 for the supercells and the alignment of the band edges, and our DFT code for the host's permittivities, gap in HSE06 and competing phases, with our own scripts for the search, the relaxations and the size correction", "known_error": "As it's run here, against 10 measured levels of interstitials (all in Si or Ge), this method was 0.08 eV off on average, or 7% of the gap (18% at worst), where guessing mid-gap is 27% off. Any that it didn't find in the gap (2) count as at its edge. That passed our mark. As it's run here, against 33 measured levels of 4d and 5d metals on a site (21 in Si or Ge), this method was 0.18 eV off on average, or 14% of the gap (35% at worst), and mostly too high, where guessing mid-gap is 26% off. Any that it didn't find in the gap (5) count as at its edge. That passed our mark. The tests of the method as it's run here weren't blind: the calculation, and our rules for which values count, were refined after results on those cases had been seen, though nothing was fitted to them. Formation energies were checked only for 8 interstitial 3d metals in Si, and were 0.43 eV (16%) from measured ones on average, and mostly too low.", "formation_energies": "They are VASP's, all lowered by 0.79 eV, which is our DFT code's difference from it on single points at a charge of +5, each with its own elements. That is because VASP's PAW files here are lighter. At a charge of +4 the shifted energy still lies about 0.14 eV below our DFT code's. The codes' difference can change with the guest's valence and bonds, so at another charge most of that shift may not apply."}, "values": {"host_band_gap_in_HSE06_eV": 3.31, "stable_charges": null, "transition_levels": [{"charges": "+5/+4", "above_valence_band_eV": null, "below_conduction_band_eV": null}, {"charges": "+4/+3", "above_valence_band_eV": null, "below_conduction_band_eV": null}], "formation_energy_with_fermi_level_at_valence_band_top_eV": {"+5": null, "+4": -8.4, "+3": null}, "formation_energy_with_fermi_level_in_mid_gap_eV": null, "growth_for_these_energies": {"favours_the_defect": "most", "chemical_potentials_from_elements_at_0_K_eV": {"Ta": 0.0}, "in_equilibrium_with": ["elemental Ta"]}, "unpaired_electrons": {"+5": 0, "+4": 1}}, "bader_charges": {"method": "Bader's partition of r²SCAN's density in our DFT code, on VASP's structures and spins, in units of e. They are usually much smaller than formal charges.", "by_the_cell's_charge": {"+5": {"guest": 2.93, "nearest_neighbours": [{"element": "O", "count": 6, "mean_charge": -1.25, "in_the_perfect_crystal": -1.29}]}, "+4": {"guest": 2.97, "nearest_neighbours": [{"element": "O", "count": 6, "mean_charge": -1.29, "in_the_perfect_crystal": -1.29}]}}}, "second_code": {"method": "Our DFT code repeated the stable states in r²SCAN as single points on VASP's structures and spins, with its own PAW files and its own energies of the elements. It then searched each for a lower electronic state, with the spin free and the atoms held. The structures, the band edges, any change in a larger supercell and any hydrogen-like estimate are taken from the first calculation, so those aren't checked.", "search_by_charge": {"+5": "It found no state more than 0.05 eV lower.", "+4": "It found no state more than 0.05 eV lower."}}}, "HSE06": {"method": {"name": "HSE06 supercell at one k-point, with the atoms relaxed from where r²SCAN left them after a search in PBEsol, and corrected for its size, with r²SCAN's changes of energy in a larger supercell of 130 atoms", "program": "Our DFT code, after the semilocal runs in VASP 6.6.1, with our own scripts for the search, the relaxations and the size correction", "known_error": "As it's run here, against 9 measured levels of interstitials (all in Si or Ge), this method was 0.13 eV off on average, or 12% of the gap (28% at worst), where guessing mid-gap is 26% off. Any that it didn't find in the gap (2) count as at its edge. That missed our pass mark, since it lacked over a fifth of the levels. It gave no value for 1 more. As it's run here, against 33 measured levels of 4d and 5d metals on a site (21 in Si or Ge), this method was 0.12 eV off on average, or 10% of the gap (32% at worst), and mostly too high, where guessing mid-gap is 26% off. Any that it didn't find in the gap (6) count as at its edge. That passed our mark. The tests of the method as it's run here weren't blind: the calculation, and our rules for which values count, were refined after results on those cases had been seen, though nothing was fitted to them."}, "values": {"host_band_gap_eV": 3.35, "stable_charges": null, "transition_levels": [{"charges": "+5/+4", "above_valence_band_eV": null, "below_conduction_band_eV": null}, {"charges": "+4/+3", "above_valence_band_eV": null, "below_conduction_band_eV": null}, {"charges": "+3/+2", "above_valence_band_eV": null, "below_conduction_band_eV": null}, {"charges": "+2/+1", "above_valence_band_eV": null, "below_conduction_band_eV": null}, {"charges": "+1/0", "above_valence_band_eV": null, "below_conduction_band_eV": null}]}}, "DD-RSH-CAM": {"method": {"name": "DD-RSH-CAM supercell at one k-point, with the atoms relaxed from where r²SCAN left them after a search in PBEsol, and corrected for its size, with r²SCAN's changes of energy in a larger supercell of 130 atoms", "program": "Our DFT code, after the semilocal runs in VASP 6.6.1, with our own scripts for the search, the relaxations and the size correction", "known_error": "As it's run here, against 9 measured levels of interstitials (all in Si or Ge), this method was 0.23 eV off on average, or 20% of the gap (54% at worst), and mostly too high, where guessing mid-gap is 26% off. Any that it didn't find in the gap (2) count as at its edge. That missed our pass mark, since it lacked over a fifth of the levels. It gave no value for 1 more. As it's run here, against 31 measured levels of 4d and 5d metals on a site (21 in Si or Ge), this method was 0.17 eV off on average, or 13% of the gap (32% at worst), and mostly too high, where guessing mid-gap is 25% off. Any that it didn't find in the gap (6) count as at its edge. That passed our mark. It gave no value for 2 more. The tests of the method as it's run here weren't blind: the calculation, and our rules for which values count, were refined after results on those cases had been seen, though nothing was fitted to them."}, "values": {"stable_charges": null, "transition_levels": null}}}, "explaining_quantities": {"about": "These are for the first supercell, and the charges that came out stable, except those whose energy is only an estimate. Each functional relaxes from the last one's structure, and stops once it's predicted to gain under 8 meV more (16 in r²SCAN, after its first step), so distances may be a few hundredths of an Å off its own minimum, or still the last one's. One k-point can split bonds that should be equal, by as much as 6% for a soft centre in a narrow gap, and so a splitting of that size doesn't show a real distortion. A guest's move off its site may be false too. Orbitals are Kohn–Sham ones at the supercell's one k-point, which misses the band edges, and count from that functional's own valence-band top with no correction for the cell's charge, so they aren't transition levels. The nearest atoms needn't all be bonded.", "host_band_edges_on_r²SCAN's_structure_with_the_mean_potentials_aligned": {"r²SCAN": {"valence_band_top_eV": 0.0, "conduction_band_bottom_eV": 2.18}, "HSE06": {"valence_band_top_eV": -0.72, "conduction_band_bottom_eV": 2.58}}, "r²SCAN": {"moments_and_shares": "within VASP's atomic spheres", "by_charge": {"+5": {"is_settled": false, "nearest_atoms_Å": {"O": [1.95, 1.96, 2.16, 2.17]}, "largest_move_of_a_host_atom_Å": 2.51, "the_cell's_moment_μB": 0, "highest_filled_orbital": {"eV": -0.45, "percent_on_the_guest": 0}, "lowest_empty_orbital": {"eV": 2.19, "percent_on_the_guest": 2}}, "+4": {"is_settled": false, "nearest_atoms_Å": {"O": [1.9, 1.9, 1.91, 2.08, 2.09, 2.17]}, "largest_move_of_a_host_atom_Å": 2.92, "the_cell's_moment_μB": 1, "moment_on_the_guest_μB": 0.0, "highest_filled_orbital": {"eV": 1.5, "percent_on_the_guest": 0}, "lowest_empty_orbital": {"eV": 2.38, "percent_on_the_guest": 2}}}}, "HSE06": {"moments_and_shares": "Hirshfeld's and Voronoi's, in our DFT code", "by_charge": {"+5": {"is_settled": false, "nearest_atoms_Å": {"O": [1.94, 1.95, 2.16, 2.18]}, "largest_move_of_a_host_atom_Å": 2.49, "the_cell's_moment_μB": 0, "highest_filled_orbital": {"eV": -0.53, "percent_on_the_guest": 0}, "lowest_empty_orbital": {"eV": 3.42, "percent_on_the_guest": 2}}, "+4": {"is_settled": false, "nearest_atoms_Å": {"O": [1.88, 1.9, 1.91, 2.08, 2.09, 2.2]}, "largest_move_of_a_host_atom_Å": 2.92, "the_cell's_moment_μB": 1, "moment_on_the_guest_μB": 0.01, "highest_filled_orbital": {"eV": 1.35, "percent_on_the_guest": 0}, "lowest_empty_orbital": {"eV": 3.6, "percent_on_the_guest": 2}}}}, "DD-RSH-CAM": {"moments_and_shares": "Hirshfeld's and Voronoi's, in our DFT code", "by_charge": {"+5": {"is_settled": false, "nearest_atoms_Å": {"O": [1.93, 1.95, 2.17, 2.18]}, "largest_move_of_a_host_atom_Å": 2.49, "the_cell's_moment_μB": 0, "highest_filled_orbital": {"eV": -0.53, "percent_on_the_guest": 0}, "lowest_empty_orbital": {"eV": 4.39, "percent_on_the_guest": 3}}, "+4": {"is_settled": false, "nearest_atoms_Å": {"O": [1.89, 1.9, 2.08, 2.09, 2.21]}, "largest_move_of_a_host_atom_Å": 2.91, "the_cell's_moment_μB": 1, "moment_on_the_guest_μB": 0.01, "highest_filled_orbital": {"eV": 1.13, "percent_on_the_guest": 0}, "lowest_empty_orbital": {"eV": 4.57, "percent_on_the_guest": 2}}, "+3": {"is_settled": false, "nearest_atoms_Å": {"O": [1.9, 1.9, 2.05, 2.08, 2.17]}, "largest_move_of_a_host_atom_Å": 2.89, "the_cell's_moment_μB": 0, "highest_filled_orbital": {"eV": 1.76, "percent_on_the_guest": 0}, "lowest_empty_orbital": {"eV": 4.69, "percent_on_the_guest": 3}}}}}, "structure": {"host": {"relaxed_in": "r²SCAN", "relaxed_by": "our DFT code", "cell": {"a": 3.972, "c": 4.113}, "sites": [["Ba", "1a", 0, 0, 0], ["Ti", "1b", 0.5, 0.5, 0.4818], ["O", "1b", 0.5, 0.5, 0.0394], ["O", "2c", 0.5, 0, 0.5223]], "starting_structure": "a measured one from the Crystallography Open Database"}, "defect_in_r²SCAN": {"supercell_vectors_Å": [[-3.972, -7.944, -4.113], [3.972, -7.944, 4.113], [-7.944, 3.972, 4.113]], "the_16_nearest_atoms_from_the_guest_by_charge_Å": {"+5, not settled": [["O", 1.85, 0.15, -0.23], ["O", -0.17, -1.84, -0.28], ["O", -0.06, 0.04, 1.94], ["O", -0.63, 0.64, -1.74], ["O", -2.14, 0.24, 0.2], ["O", -0.23, 2.14, 0.22], ["Ti", -1.91, 1.91, -0.53], ["Ba", 1.9, -1.98, 1.86], ["Ba", 1.86, 2.15, 1.85], ["Ba", -2.14, -1.88, 1.88], ["Ba", 1.9, -1.85, -2.36], ["Ba", 1.8, 2.1, -2.34], ["Ba", -2.13, -1.75, -2.36], ["Ba", -2.13, 2.17, 2.25], ["Ti", -0.22, -3.84, -0.49], ["Ti", 3.9, 0.19, -0.31]], "+4, not settled": [["O", 1.9, 0.1, 0.1], ["O", -0.09, 0.09, -1.9], ["O", -0.11, -1.91, 0.08], ["O", -2.07, 0.19, 0.1], ["O", -0.19, 2.07, 0.13], ["O", -0.07, 0.07, 2.16], ["Ti", -2.14, 2.14, 0.03], ["Ba", 1.96, -1.92, -2.08], ["Ba", 1.93, -1.98, 2.06], ["Ba", -2.09, -1.88, 2.08], ["Ba", -2.06, -1.89, -2.1], ["Ba", 1.9, 2.08, -2.08], ["Ba", 1.91, 2.09, 2.07], ["Ba", -2.06, 2.03, -2.63], ["Ti", -0.09, -3.92, -0.16], ["Ti", 3.94, 0.17, -0.04]]}}}, "notes": {"on all the methods": ["By its imaginary polar vibration the perfect crystal would distort at 0 K, and these numbers are for the undistorted form.", "Charges from +5 to +1 were calculated, in a supercell of 60 atoms whose images lie 9.8 Å apart. There, at one mean-value k-point, away from Γ, VASP relaxed 63 defect structures with PBEsol, and then, with r²SCAN, the best at each charge that the defect held. A relaxation stops, often at its first step in the second functional, once it is predicted to gain under 4 meV more in the first or 8 meV in the second (16 after its first step), and that gain is counted. One that runs out of steps may have up to 50 meV left. The size correction (after Kumagai and Oba) uses a static permittivity taken as 21 to over 200 by axis. In our DFT code's perturbation theory with r²SCAN a polar vibration is imaginary, at 130i cm⁻¹, so the crystal has no static permittivity of its own, and that vibration is taken as real and very soft. Of the structures in PBEsol, 36 began from random places, at charges of +5, +4 and +3, and seven of these came to no usable end. Where PBEsol left other forms near the best there, the lowest few were relaxed in r²SCAN too. Last, two in PBEsol began from the best structure of a nearby charge. That stage, with its finds carried to nearby charges, lowered the first supercell's own state by 0.66 eV at +5, 2.37 eV at +4 and 1.40 eV at +3.", "Only its likeliest places and some random ones were calculated, so a lower one may have been missed.", "A guest that takes a host atom's site, and leaves that atom between the others, can count as this defect too, but the search often misses such forms. The values aren't compared with those of the two as separate defects, which may cost less.", "Every value leaves out spin–orbit coupling, which in r²SCAN hardly changes the host's gap. It is strong in the 5d shell of Ta, so any level or spin that involves that shell is less sure.", "The host was relaxed with its symmetry kept. On a coarser k-mesh that both codes took, VASP's gap with the supercell's PAW files differs from our DFT code's in HSE06 by −0.095 eV (−2.9%), and in DD-RSH-CAM by −0.104 eV (−2.4%). The conduction-band bottom is set by our DFT code's gap, so depths below it from VASP's cells would change by as much against VASP's own.", "DD-RSH-CAM's share of exact exchange comes from the electronic permittivity in r²SCAN, and wasn't made self-consistent. Fitted to the screening in the random-phase approximation on r²SCAN's bands, its inverse range is 1.45 Å⁻¹.", "The search can still miss a lower structure. In 91 settled defects of a random sample, twelve further random starting structures at each charge that they held lowered the least energy at some Fermi level by over 0.1 eV in 11, in r²SCAN's first supercell. The median of those falls was 0.4 eV (17% of the gap), and the largest 1.9 eV. Counting unstable charges too, 27 of 424 states fell by over 0.1 eV. This record's values include no such further random structures.", "To scale any error here, 0.1 eV is 3% of this crystal's gap in HSE06. The tests and other runs of ours that the methods' notes cite mostly used earlier builds of the programs."], "on r²SCAN": ["Aligned by the mean electrostatic potential, HSE06's valence-band top lies 0.73 eV below r²SCAN's, and its conduction-band bottom 0.40 eV above r²SCAN's, whose gap is 2.18 eV with the supercell's settings. Unless it is said below, a deep level stays put while those edges move, so its depth changes by that edge's shift.", "With r²SCAN, VASP also relaxed the states that are stable or nearly so in a larger supercell, of 130 atoms whose images lie 12.6 Å apart, and corrected them likewise. That changed their energies by −0.06 eV at +5 and −0.17 eV at +4. The results include those changes, while the structures and the relaxation that follows a capture are the first cell's. Any other charge takes the change of the nearest one that was repeated. Counting from the valence-band top, the first cell alone gave (+5/+4) at 1.94 eV; (+4/+3) not settled; (+3/+2) not settled; (+2/+1) not settled; (+1/0) not settled. Not all of that is settled. A still larger cell might move (+5/+4) by up to as much again, either way.", "The level (+4/+3) isn't given: a further electron may well be held like the one before it, but this method can't show how deeply. It isn't known whether the defect can turn negative.", "At a charge of +4, with one unpaired electron and 71% of the atoms' spin on one Ti, it has 6 O at 1.90 to 2.17 Å, and one Ti atom has moved 2.9 Å away from it.", "The following capture's numbers are only for information, and aren't settled, since the energy of one of its two charges isn't. At a charge of +4 the defect can capture a hole from the valence-band top, which frees 1.82 eV. Its luminescence isn't settled, since with the atoms held the charge of +5 came out below its relaxed state, so these numbers are only for information. The relaxation is −0.08 eV within the cell, and 0.47 eV with the correction for its size, which would put the emission's peak at 1.35 eV.", "Where Ta has a partly filled d or f shell, its levels are less sure, since r²SCAN misplaces such a shell. At a charge of +5 the correction for the cell's size is 1.3 eV. It takes the charge as a point, and hasn't been tested here at so high a charge, so what rests on that state is less sure than usual.", "These further numbers aren't settled. A state at a charge of +2 isn't counted, since some of the charge is in a band. If it is counted, then by r²SCAN's own states, at +5, +4, +3, +2 and +1, (+2/+1) lies 0.54 eV inside the conduction band, (+4/+3) lies 0.75 eV inside the conduction band and (+3/+2) lies 1.56 eV inside the conduction band. A carrier in a wide orbital is counted from its band edge there, and moves with it from r²SCAN to HSE06. The energy of so spread an electron depends on the cell. At its one k-point, the perfect crystal's lowest empty level lies 0.33 eV above the conduction-band bottom.", "At a charge of +5 the search missed a lower structure, that of the next charge, so its energy and levels aren't settled. That charge may be the lowest in mid-gap, so the energy there isn't settled. Whether a charge more negative than +3 is stable isn't known, since that turns on an energy that this method can't give.", "These numbers aren't settled, and are only for information. The charges that came out stable are +5, +4, +3, +2, +1 and 0. With the Fermi level at the valence-band top, the formation energy came out at −10.23 eV at a charge of +5, −5.11 eV or less at +3, −1.82 eV or less at +2, 1.49 eV or less at +1 and 4.79 eV or less at 0. A bound isn't a run's energy, but that of the next charge with a weakly bound carrier added. Counted from the valence-band top, the runs put the level (+5/+4) at 1.82 eV. In mid-gap the formation energy came out at −1.96 eV.", "With the Fermi level less than 2.10 eV above the valence-band top its energy is below zero, so it would form until it had pushed the Fermi level back.", "In such a compound of Ti, HSE06's gap may be too wide as well as too narrow, and the levels' depths err with it. The edges' error also passes into the formation energies of charged states, and of those with a shallow or localised carrier.", "The chemical potentials rest on energies at 0 K in r²SCAN, by our DFT code, of the elements, the host and any competing phases, each relaxed within its symmetry and searched for lower magnetic states in small cells. Those phases were picked from lists of known and predicted crystals by earlier calculations and learned potentials' estimates, so one may have been missed. Unmeasured cells that seem to be only the host with a little of the guest weren't counted.", "At a charge of +5 and +4 it has in effect taken one Ti's site in the first supercell, so the atom without a site is the host's.", "Only the nearest neighbours are listed, so longer bonds may be left out."], "on HSE06": ["Our DFT code then relaxed the perfect cell and four of the defect's structures in HSE06, on the same lattice. The perfect cell's atoms moved by up to 0.03 Å, which gained 0.16 eV, and the defect's structures were given the same moves beforehand. The valence-band top and the gap of 3.35 eV are HSE06's by our DFT code for the crystal's own cell, whose atoms were relaxed likewise, but on a k-mesh and with its symmetry kept. That widened the gap by 0.04 eV.", "The study in r²SCAN has these doubts. At a charge of +5 the search missed a lower structure, that of the next charge, so its energy and levels aren't settled. That charge may be the lowest in mid-gap, so the energy there isn't settled. Whether a charge more negative than +3 is stable isn't known, since that turns on an energy that this method can't give. The hybrid started only from its structures, so a level beside a charge of +5 isn't settled here either.", "At each structure's end our DFT code searched for a lower electronic state, with the net spin free. The atoms were held in that search, so it can miss a state that is lower only once they have moved. At a charge of +3 the state that counts is that search's, with opposed moments and no net spin, and lies 1.11 eV below the state with no net spin from which the search began, which is part of its gain on relaxing. At a charge of +1 the state that counts is that search's, with opposed moments and no net spin, and lies 0.53 eV below the state with no net spin from which the search began, which is part of its gain on relaxing.", "With r²SCAN, VASP also relaxed the states that are stable or nearly so in a larger supercell, of 130 atoms whose images lie 12.6 Å apart, and corrected them likewise. That changed their energies by −0.06 eV at +5 and −0.17 eV at +4. HSE06 wasn't run in that cell, and its energies at those charges are given the same changes. A still larger cell might move a level by up to as much again, either way. Any other charge takes the change of the nearest one that was repeated.", "As the Fermi level rises through the gap, the defect's charge seems to go from +5 to +4, then +3, then +2, then +1, then 0. (+5/+4) isn't settled, and came out 1.59 eV above the valence-band top and 1.75 eV below the conduction-band bottom. (+4/+3) isn't settled: at a charge of +3, a further electron may well be held like the one before it, but this method can't show by how much. (+3/+2) isn't settled: at a charge of +3, a further electron may well be held like the one before it, but this method can't show by how much. (+2/+1) isn't settled: at a charge of +2, a further electron may well be held like the one before it, but this method can't show by how much. (+1/0) isn't settled: at a charge of +1, a further electron may well be held like the one before it, but this method can't show by how much. It isn't known whether the defect can turn negative.", "Counting from the valence-band top, the study from r²SCAN's energies, in HSE06's gap of 3.31 eV on r²SCAN's structure, has (+5/+4) at 1.82 eV; (+4/+3) not settled; (+3/+2) not settled; (+2/+1) not settled; (+1/0) not settled. Not all of that study's levels are settled.", "At a charge of +4, with one unpaired electron and 71% of the atoms' spin on one Ti, it has 6 O at 1.88 to 2.20 Å, and one Ti atom has moved 2.9 Å away from it.", "The defect's own relaxation in HSE06 gained 0.14 eV at +5, 0.06 eV at +4, 1.30 eV at +3 and 0.73 eV at +1.", "The following capture's numbers are only for information, and aren't settled, since its level isn't. At a charge of +5 the defect can capture an electron from the conduction-band bottom, which frees 1.75 eV. The atoms then move, by 8.3 amu^½ Å in mass-weighted distance, and give 1.53 eV to phonons, so the emission peaks at 0.23 eV. Of that relaxation, 0.24 eV is the correction for the cell's size, mostly for the ions' polarisation beyond it. The motion and its forces are only those within the cell. By the forces that set off that motion, the phonons' mean energy is 45 meV, and so the Huang–Rhys factor is 34. That makes the band 0.62 eV wide at half its height in the cold, and 0.74 eV at 300 K. The two states' parabolas cross 0.01 eV up, which is the classical barrier to capture without light. Any error in HSE06's gap passes into these energies.", "Where Ta has a partly filled d or f shell, its levels are less sure, since its starting structures and spins come from semilocal functionals, and a hybrid too can misplace such a shell. At a charge of +5 the correction for the cell's size is 0.6 eV. It takes the charge as a point, and hasn't been tested here at so high a charge, so what rests on that state is less sure than usual.", "These further numbers aren't settled. By HSE06's own states, at +5, +4, +3 and +1, (+4/+3) lies 0.05 eV inside the conduction band.", "In such a compound of Ti, HSE06's gap may be too wide as well as too narrow, and the levels' depths err with it.", "At a charge of +5 and +4 it has in effect taken one Ti's site in the first supercell, so the atom without a site is the host's.", "Only the nearest neighbours are listed, so longer bonds may be left out."], "on DD-RSH-CAM": ["Our DFT code then relaxed the perfect cell and four of the defect's structures in DD-RSH-CAM, on the same lattice. The perfect cell's atoms moved by up to 0.04 Å, which gained 0.24 eV, and the defect's structures were given the same moves beforehand. The valence-band top and the gap of 4.31 eV are DD-RSH-CAM's by our DFT code for the crystal's own cell, whose atoms were relaxed likewise, but on a k-mesh and with its symmetry kept. That widened the gap by 0.05 eV. DD-RSH-CAM's share of exact exchange falls from 100% at short range to 18% at long range, which is the inverse of the crystal's electronic permittivity, and is half way between at 0.3 Å. Where a band edge is made of d levels whose shell isn't full, DD-RSH-CAM's gap can be far too wide: by 1 to 3 eV in the monoxides from MnO to NiO (Liu et al., 2020, J. Phys.: Condens. Matter 32, 015502). In our tests it is 0.7 eV too wide in TiO₂, whose shell is empty, and in LiCoO₂, whose cobalt has no moment, it is 6.5 eV where HSE06 gives 4.2.", "At each structure's end our DFT code searched for a lower electronic state, with the net spin free. The atoms were held in that search, so it can miss a state that is lower only once they have moved. At a charge of +3 the state that counts is that search's, with opposed moments and no net spin, and lies 1.54 eV below the state with no net spin from which the search began, which is part of its gain on relaxing. At a charge of +1 the state that counts is that search's, with opposed moments and no net spin, and lies 0.93 eV below the state with no net spin from which the search began, which is part of its gain on relaxing.", "With r²SCAN, VASP also relaxed the states that are stable or nearly so in a larger supercell, of 130 atoms whose images lie 12.6 Å apart, and corrected them likewise. That changed their energies by −0.06 eV at +5 and −0.17 eV at +4. DD-RSH-CAM wasn't run in that cell, and its energies at those charges are given the same changes. A still larger cell might move a level by up to as much again, either way. Any other charge takes the change of the nearest one that was repeated.", "Its levels in DD-RSH-CAM aren't settled, since the perfect crystal itself gains 0.10 eV in that hybrid, on r²SCAN's lattice, by the distortion that the defect sets off.", "Counting from the valence-band top, the study from r²SCAN's energies, in HSE06's gap of 3.3 eV, has (+5/+4) at 1.82 eV; (+4/+3) not settled; (+3/+2) not settled; (+2/+1) not settled; (+1/0) not settled. That puts (+5/+4) 1.48 eV below HSE06's conduction-band bottom. Not all of that study's levels are settled.", "These further numbers aren't settled. By DD-RSH-CAM's own states, at +5, +4, +3 and +1, (+5/+4) lies 1.95 eV above the valence-band top, and (+4/+3) lies 0.58 eV below the conduction-band bottom.", "At a charge of +4 and +3 it has in effect taken one Ti's site in the first supercell, so the atom without a site is the host's."]}, "run_times": ["HSE06 single point, with a search for lower states, in our DFT code, 2 runs (60 to 61 atoms): 219 to 529 s each on 8 vCPUs (AMD EPYC).", "HSE06 relaxation, with a search for lower states, in our DFT code, 6 runs (60 to 61 atoms): 163 to 3,238 s each on 8 vCPUs (AMD EPYC, Intel Xeon).", "HSE06 band edges of the host in our DFT code (5 atoms): 8 s on 16 vCPUs (AMD EPYC).", "HSE06 relaxation of the host's own cell in our DFT code (5 atoms): 14 s on 8 vCPUs (AMD EPYC).", "HSE06 band edges of the host in our DFT code (5 atoms): 40 s on 8 vCPUs (Intel Xeon).", "DD-RSH-CAM single point, with a search for lower states, in our DFT code (60 atoms): 339 s on 8 vCPUs (AMD EPYC).", "DD-RSH-CAM relaxation, with a search for lower states, in our DFT code, 6 runs (60 to 61 atoms): 299 to 15,810 s each on 8 vCPUs (AMD EPYC, Intel Xeon).", "DD-RSH-CAM band edges of the host in our DFT code (5 atoms): 9 s on 16 vCPUs (AMD EPYC).", "DD-RSH-CAM relaxation of the host's own cell in our DFT code (5 atoms): 21 s on 8 vCPUs (AMD EPYC).", "DD-RSH-CAM band edges of the host in our DFT code (5 atoms): 21 s on 8 vCPUs (AMD EPYC).", "HSE06 single point of a reference in our DFT code (1 atoms): 27 s on 8 vCPUs (AMD EPYC).", "r²SCAN single point, with a search for lower states, in our DFT code, 3 runs (60 to 61 atoms): 29 to 75 s each on 8 vCPUs (AMD EPYC, Intel Xeon).", "r²SCAN single point of a reference in our DFT code (1 atoms): 4 s on 8 vCPUs (AMD EPYC).", "G₀W₀ of the host in our DFT code (5 atoms): 9 s on 16 vCPUs (AMD EPYC).", "G₀W₀ of a doped supercell in our DFT code (61 atoms): 143 s on 16 vCPUs (Intel Xeon)."]}